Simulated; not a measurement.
{"formula": "MgZn2(AsO4)2", "space_group": "P2_1/c", "property": "spin–orbit splittings at the band edges", "method": {"name": "r²SCAN with spin–orbit coupling", "program": "dft", "known_error": "In our tests on 11 semiconductors with no atom heavier than tellurium, r²SCAN's split-off energies were typically 5% under the measured ones (in Carrier and Wei, arXiv:cond-mat/0403409), while its gaps are usually too narrow, and its spin splittings have had only one test against measurement (Sakano et al., arXiv:1205.3005)."}, "notes": ["The bands, and so the gap, were made self-consistent with spin–orbit coupling, with no atom moved.", "The crystal has an inversion, which with time reversal keeps every level twofold, so no band's spins are split.", "Coordinates of k are in the reciprocal axes of the conventional cell.", "The remaining notes are on the crystal's structure and ground state.", "The gap in r²SCAN is typically 20 to 30% too narrow, by our tests."], "values": {"r²SCAN_gap_without_the_coupling_eV": 3.58, "r²SCAN_gap_with_the_coupling_eV": 3.57, "valence_top_at": "near k = (0.33, 0, −0.17)", "conduction_bottom_at": "Γ", "valence_spin_splitting_meV": 0, "valence_spin_splitting_coefficient_α_eV_Å": 0, "conduction_spin_splitting_meV": 0, "conduction_spin_splitting_coefficient_α_eV_Å": 0}, "structure": {"cell": {"a": 5.296, "b": 8.401, "c": 8.871, "beta": 119.76}, "sites": [["Mg", "2a", 0, 0, 0], ["Zn", "4e", 0.0175, 0.1388, 0.6127], ["As", "4e", 0.3536, 0.6939, 0.3062], ["O", "4e", 0.1762, 0.6278, 0.7436], ["O", "4e", 0.2132, 0.5668, 0.1357], ["O", "4e", 0.2753, 0.6365, 0.4595], ["O", "4e", 0.2847, 0.1982, 0.1155]], "relaxed_in": "r²SCAN", "starting_structure": "a calculated one from the Materials Project"}, "ground_state": {"method": "r²SCAN", "program": "dft", "energy_above_hull_meV_per_atom": 0, "magnetic_order": "none"}, "notes_on_the_results": {"notes": ["Without the coupling, neither edge is a threefold level that lies clear of the other bands, so no split-off energy is given."]}, "run_times": {"this_property": ["r²SCAN+SOC single point with band energies (26 atoms, 36 k-points, with a search for the band edges over many further k-points): 25 s on 16 vCPUs (AMD EPYC)."]}}